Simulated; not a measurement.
{"formula": "CsPaCl14", "space_group": "P1", "property": "orbital make-up of the electronic states", "method": {"name": "r²SCAN+rVV10, with Löwdin's projections of the states", "program": "our DFT code", "known_error": "In our tests on 61 crystals, our DFT code and VASP agreed within 0.05 eV on a centre and 1 point on a share nine times in ten, but another choice of orbitals often changes a share by 10 to 60% of itself, and typically moves a centre by 0.1 eV, or by 0.3 for an early metal's d and 0.7 for a metal's p."}, "notes": ["Our DFT code projects the states on free atoms' orbitals, made orthogonal by Löwdin's method, and our own script averages over energy, so counts and shares are approximate.", "A shell's centre is the mean energy of the middle 80% of its filled states, over all its element's atoms, and its marks are the means around their 10% and 90% points. Its count includes its share of the bonds, so a formally empty shell has one too.", "Energies are from the valence-band top, and states are counted down to −12 eV, or −17 for Cs 5p, Pa 6d and Cl 3p. A shell may have gaps between its marks, so its centre is a mean and needn't be a level. Weight in a distant band can pull a mark far out, and the centre too.", "In reality the 5f states of Pa are much changed by spin–orbit coupling and by correlation, which are left out, so their figures are only a rough guide.", "The shares of the highest filled and the lowest empty state are means over any states that are degenerate with them. Those within 0.3 eV can differ, since a flatter band nearby can outweigh that state.", "The rest of the states lies in shells that aren't named, such as most elements' outer s, or in no orbital, as between the atoms. Most metals' empty p shells aren't projected on, so their neighbours' counts and shares take in part of that weight.", "The empty d shell of Cs isn't projected on, so the other atoms' shares take in part of that weight.", "The d shell of Pa is wide enough to take in part of the neighbours' states, so its weight in the filled states can be too high.", "These states are calculated without spin–orbit coupling, which would split Cs 5p.", "The remaining notes are on the crystal's structure and ground state.", "Few compounds of Pa have been made, so a missing competing phase is likelier than usual.", "DFT overbinds the Cl₃⁻ ion. In our test of the free ion, Cl⁻ and Cl₂ bind by 1.07 eV in CCSD(T), but by 1.50 in r²SCAN and 1.29 in HSE06. So a crystal that holds it can seem more stable than it is, by about that difference for each ion. In our tests on three salts of Br₃⁻ and I₃⁻, which are measured from the solid halogens, r²SCAN and HSE06 differed by under 0.1 eV, against 0.6 to 0.7 for those of F₃⁻.", "Where empty 5f levels set the gap, that in r²SCAN+rVV10 can be far narrower than a hybrid functional's, and we haven't tested it against measurement."], "caution": "The crystal's structure or ground state is in some doubt; see the notes after the results.", "structure": {"cell": {"a": 6.124, "b": 6.974, "c": 11.246, "alpha": 89.11, "beta": 94.71, "gamma": 86.38}, "sites": [["Cs", "1a", 0, 0, 0], ["Pa", "1a", 0.5919, 0.4499, 0.7343], ["Cl", "1a", 0.3818, 0.4209, 0.5349], ["Cl", "1a", -0.0814, 0.2445, 0.6771], ["Cl", "1a", 0.3552, 0.4046, 0.0765], ["Cl", "1a", 0.127, 0.3948, 0.2029], ["Cl", "1a", 0.1995, 1.057, 0.4222], ["Cl", "1a", 0.2815, 0.6717, 0.7978], ["Cl", "1a", 0.7828, 0.7532, 0.644], ["Cl", "1a", 0.5248, -0.0545, 0.1551], ["Cl", "1a", 0.4774, -0.0974, 0.5281], ["Cl", "1a", 0.6689, 0.6762, 0.2543], ["Cl", "1a", 0.4586, 0.1467, 0.825], ["Cl", "1a", 0.8019, 0.5147, -0.0661], ["Cl", "1a", 0.8177, 0.3988, 0.352], ["Cl", "1a", 0.9722, 0.8648, 0.3473]], "relaxed_in": "r²SCAN+rVV10", "starting_structure": "a calculated one from the Alexandria database"}, "values": {"filled_shells": {"Cs 5p": {"electrons_per_atom": 6.0, "centre_eV": -6.52, "lower_mark_eV": -6.6, "upper_mark_eV": -6.4}, "Pa 6d": {"electrons_per_atom": 2.5, "centre_eV": null, "lower_mark_eV": null, "upper_mark_eV": -2.1}, "Pa 5f": {"electrons_per_atom": 1.6, "centre_eV": -1.77, "lower_mark_eV": -2.4, "upper_mark_eV": -1.3}, "Cl 3p": {"electrons_per_atom": 5.1, "centre_eV": -2.15, "lower_mark_eV": -4.9, "upper_mark_eV": -0.5}}, "shares_within_0.3_eV_of_the_valence_band_top_percent": {"Cl 3p": 98, "the rest": 1}, "shares_within_0.3_eV_of_the_conduction_band_bottom_percent": {"Cl 3p": 48, "Pa 5f": 48, "Pa 6d": 1, "the rest": 4}, "shares_of_the_highest_filled_state_percent": {"Cl 3p": 98, "the rest": 1}, "shares_of_the_lowest_empty_state_percent": {"Cl 3p": 79, "Pa 5f": 13, "Pa 6d": 2, "the rest": 6}}, "ground_state": {"method": "r²SCAN+rVV10", "program": "our DFT code", "energy_above_hull_meV_per_atom": 89, "magnetic_order": "none"}, "notes_on_the_results": {"notes": ["Part of Pa 6d lies far down, among the s bands, which pull its lower mark down to −14.4 eV, and can pull its centre too, which comes out at −5.19 eV, so neither is given as a value.", "The highest energy at which Cs 5p holds most of the states is −6.43 eV, and the next band begins 0.80 eV above that.", "The remaining notes are on the crystal's structure and ground state.", "The crystal's relaxation moved far from the starting structure.", "The crystal's strongest bonds, judged by their lengths, formed layers before its relaxation, and now form a three-dimensional network."]}, "run_times": {"this_property": ["Our DFT code, r²SCAN+rVV10 single point with density of states (16 atoms, 48 k-points, 360-point k-mesh for the density of states): 2.7 min on 16 vCPUs (Intel Xeon)."]}}